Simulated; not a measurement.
{"formula": "BaNi2S4", "space_group": "P2_1/m", "property": "relaxed structure and formation energy", "method": {"name": "r²SCAN", "program": "dft", "known_error": "On compounds other than oxides and halides in our tests, it missed measured formation enthalpies by 0.06 eV per atom and volumes by 1.6% on average. Its competing phases and elements may have used any of our builds. Put on one zero, their energies agreed within 0.13 meV per atom in nine of ten, but about one magnetic run in fifty ended in another state."}, "notes": ["A learned potential took the relaxation's first steps, and DFT finished it. No distortion of lower symmetry was looked for, except any that an order of spins or orbitals brings, so the crystal may be unstable against one.", "The hull is built from a list of measured and predicted phases of these elements, in the same method. Most of those were relaxed by a learned potential and then loosely by DFT, which in a few left the potential's cell as it was.", "In our tests the cohesive energies of 22 transition metals missed by 0.4 eV per atom on average, and a compound carries its elements' errors in proportion.", "A label such as Ni1 counts that element's sites, in the structure's order.", "The formation energy is relative to bcc Ba, ferromagnetic fcc Ni and orthorhombic S₈.", "Our list of phases has no other structure of this formula, so none was compared."], "values": {"formation_energy_eV_per_atom": -0.995, "energy_above_hull_meV_per_atom": 33, "cohesive_energy_eV_per_atom": 4.3, "band_gap_eV": 0.77, "gap_is_direct": false, "least_direct_gap_eV": 0.86, "density_g_per_cm3": 4.46, "volume_Å3_per_atom": 20.36, "magnetic_order": "none", "dimensions_of_bonding": 3, "is_polar": false, "nearest_neighbours_Å": {"S–S": 2.11, "Ni–S": 2.19, "Ba–S": 3.17}, "neighbours": {"Ba": "9 S at 3.17 to 3.38 Å [2 more S at 4.03 Å]", "Ni1": "4 S (2 at 2.20 and 2 at 2.21 Å) [NiS₄ square]", "Ni2": "5 S (2 at 2.19, 2 at 2.20 and 1 at 3.01 Å) [NiS₄ square, angles 84 to 98°; 1 more S at 3.46 Å]", "S1": "1 S at 2.11 Å, 3 Ni (2 at 2.21 and 1 at 3.01 Å) and 1 Ba at 3.17 Å", "S2": "1 S at 2.11 Å and 4 Ba (1 at 3.24, 1 at 3.26 and 2 at 3.29 Å)", "S3": "3 Ni (1 at 2.19 and 2 at 2.20 Å) and 2 Ba at 3.27 and 3.38 Å"}, "shortest_distances_of_other_pairs_Å": {"Ni–Ni": 3.26, "Ba–Ni": 3.48}, "lowest_mixture_of_other_formulas": [{"formula": "Ni3S4", "space_group": "Fd-3m", "share_of_atoms": 0.5, "formation_energy_eV_per_atom": -0.484, "structure_is_from": "the Materials Project"}, {"formula": "BaS", "space_group": "Fm-3m", "share_of_atoms": 0.286, "formation_energy_eV_per_atom": -2.428, "structure_is_from": "the Materials Project"}, {"formula": "NiS2", "space_group": "Pa-3", "share_of_atoms": 0.214, "formation_energy_eV_per_atom": -0.429, "structure_is_from": "the Materials Project"}], "energy_above_that_mixture_meV_per_atom": 33}, "structure": {"cell": {"a": 6.495, "b": 6.515, "c": 7.145, "beta": 109.43}, "sites": [["Ba", "2e", 0.2825, 0.25, 0.4927], ["Ni", "2a", 0, 0, 0], ["Ni", "2e", 0.5125, 0.25, 0.0079], ["S", "2e", 0.0254, 0.25, 0.8004], ["S", "2e", 0.7909, 0.25, 0.5134], ["S", "4f", 0.3595, 0.0034, 0.1237]], "relaxed_in": "r²SCAN", "before_relaxation": {"source": "a guess, made by putting other elements into another crystal's structure, and relaxing or resizing it with learned potentials", "space_group": "P2_1/m", "cell": {"a": 6.462, "b": 6.49, "c": 7.196, "beta": 109.74}, "sites": [["Ba", "2e", 0.2783, 0.25, 0.4876], ["Ni", "2a", 0, 0, 0], ["Ni", "2e", 0.5106, 0.25, 0.0045], ["S", "2e", 0.0273, 0.25, 0.8007], ["S", "2e", 0.7932, 0.25, 0.5145], ["S", "4f", 0.3635, 0.004, 0.1276]]}}, "notes_on_the_results": {"notes": ["Through its 9 S, Ba shares faces with 2 Ba and 1 Ni, edges with 2 Ba and 1 Ni, and corners with 4 Ba and 10 Ni. Through its 4 S, Ni1 shares edges with 2 Ni, and corners with 6 Ba and 4 Ni (Ni–S–Ni 95 to 109°). Through its 5 S, Ni2 shares a face with 1 Ba, edges with 1 Ba and 4 Ni, and corners with 4 Ba and 2 Ni (Ni–S–Ni 109°).", "The relaxed crystal is itself among the listed phases, one built by analogy with a form of BaPd₂S₄.", "No lower state came from starting with parallel spins.", "The band gap is indirect, from the zone-boundary point k = (0.5, 0, 0) to a point near k = (0.42, 0, −0.37). The least direct gap lies at a point near k = (0.43, 0, −0.29). Here k is in the reciprocal axes of the conventional cell.", "At its size, the gap in r²SCAN is typically 20 to 40% too narrow, by our tests, and can be under half the real one."]}, "run_times": {"relaxation_and_ground_state": ["The learned potential PET-OMat, first guess at the structure, which DFT may not use (14 atoms): 12 s on 4 vCPUs (AMD EPYC).", "r²SCAN single point, 3 runs (14 atoms): from 9 s (40 k-points, light settings) to 17 s (40 k-points, spin-polarised, light settings) on 4 vCPUs (AMD EPYC), summing to 43 s.", "r²SCAN single point, 2 runs (14 atoms): 10 s (192 k-points) and 10 s (150 k-points) on 16 vCPUs (AMD EPYC).", "r²SCAN relaxation (14 atoms, 72 k-points, 7 steps): 14 s on 16 vCPUs (AMD EPYC).", "r²SCAN single point with band energies, 2 runs (14 atoms, 80 k-points): 9 s (bands at 38 k-points) and 15 s (bands at 163 k-points) on 16 vCPUs (AMD EPYC).", "r²SCAN single point with band energies (14 atoms, 80 k-points, bands at 11 k-points): 17 s on 4 vCPUs (AMD EPYC).", "Together these used 20 vCPU-minutes."]}}